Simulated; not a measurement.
{"formula": "Rb4V6O12(TeO6)(TeO3)2", "space_group": "R-3c", "property": "refractive index and optical absorption", "method": {"name": "r²SCAN by independent particles, moved to HSE06's gap, without excitons, local fields, phonons or spin–orbit coupling", "program": "dft", "known_error": "In our tests on 54 crystals with direct gaps over 1.2 eV, it missed the refractive index measured below the gap by 3% on average, while Abbe numbers were about a quarter too high, and absorption near the edge was often only half the measured."}, "notes": ["If p, d or f levels of Te form a band edge, spin–orbit coupling mixes them, which can brighten a weak or forbidden transition, though not one that parity forbids.", "The onsets share the error of HSE06's gap. In our tests on 35 oxides of early transition metals to which it gave over 4 eV, HSE06's gap was always wider than the measured one, mostly an edge of absorption, by 1.0 eV on average.", "The remaining notes are on the crystal's structure and ground state.", "In a chromate or an alkali metal's vanadate, the gap in r²SCAN can be too wide, as four were by 15 to 23% in our tests."], "values": {"refractive_index_at_long_wavelengths": 1.91, "electronic_permittivity": 3.67, "refractive_index_at_589_nm": 1.97, "refractive_index_at_589_nm_by_polarisation": {"across c": 1.96, "along c": 1.98}, "birefringence_at_long_wavelengths": 0.022, "birefringence_at_589_nm": 0.022, "abbe_number": 23, "onset_of_direct_absorption_at_1_per_μm_eV": 4.05, "onset_above_band_gap_eV": 0.02, "onset_of_direct_absorption_at_10_per_μm_eV": 4.53, "direct_absorption_at_589_nm_per_μm": 0, "efficiency_of_an_ideal_solar_cell_0.5_μm_thick_by_direct_absorption_percent": 0.0}, "structure": {"cell": {"a": 9.734, "c": 44.521}, "sites": [["Rb", "6b", 0, 0, 0], ["Rb", "18e", 0.4049, 0, 0.25], ["V", "36f", 0.0242, 0.299, 0.7957], ["Te", "6a", 0, 0, 0.25], ["Te", "12c", 0, 0, 0.1508], ["O", "36f", 0.0098, 0.1636, 0.3749], ["O", "36f", 0.0158, 0.2507, 0.6693], ["O", "36f", 0.0493, 0.2475, 0.4476], ["O", "36f", 0.0902, 0.1836, 0.2753]], "relaxed_in": "r²SCAN", "starting_structure": "a measured one from the Crystallography Open Database"}, "ground_state": {"method": "r²SCAN", "program": "dft", "energy_above_hull_meV_per_atom": 0, "magnetic_order": "none"}, "notes_on_the_results": {"notes": ["Every transition is moved up by 0.96 eV, which makes the least direct gap 4.03 eV, as in HSE06. That is also its band gap.", "The transition across r²SCAN's least direct gap, at Γ, is weak: its Kane energy 2|p|²/m is 0.08 eV, as a mean over polarisations (0.00 across c and 0.24 along c). That is summed over the 2 transitions within about 0.03 eV of the lowest. The first transition at that point whose mean Kane energy is 1 eV or more lies 0.65 eV higher.", "The polarisations' onsets lie close together: their spread, from where one reaches 1 per μm to where all do, is 0.06 eV.", "Up to 11 eV, the mean ε₂, smoothed by 0.1 eV, has peaks of 5.3 at 6.8 eV, 4.8 at 7.8 eV and 3.1 at 10.1 eV."]}, "run_times": {"this_property": ["HSE06 single point with band energies (74 atoms, 4 k-points, bands at 2 k-points): 95 s on 32 vCPUs (Intel Xeon).", "r²SCAN single point with independent-particle optics (74 atoms, 25 k-points, 612 bands, k·p interpolation between the k-points): 2.0 min on 16 vCPUs (AMD EPYC).", "r²SCAN single point with independent-particle optics (74 atoms, 25 k-points, 1 k-point for the optics, 182 empty bands): 62 s on 16 vCPUs (AMD EPYC).", "Together these used 1.7 vCPU-hours."]}}